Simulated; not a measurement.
{"formula": "V4FeRu5", "space_group": "P4/mmm", "property": "magnetocrystalline anisotropy and orbital moments", "method": {"name": "r²SCAN with spin–orbit coupling, in the projected form, by second variation, summed by tetrahedra", "program": "dft", "known_error": "On 20 ferromagnetic metals in our tests, given their measured structures and orders, it had the measured easy direction for 16 and the anisotropy constant within a factor of two for 10, but another order can reverse its sign. r²SCAN has no unique form for spins that can tilt. On 60 random magnets with small cells, in the DFT code but with smearing, older PAW data and coarser k-meshes, the spin–orbit part in its multicollinear form, which we trust less, differed from the projected form's by a median of 21%, and had the other sign for 6. In the projected form, second variation came within 10% of self-consistent runs for 56 of the 58 of those that had both."}, "notes": ["The anisotropy is for 0 K, and includes the dipolar energy. We haven't tested the orbital moments against measurements.", "The remaining notes are on the crystal's structure and ground state.", "r²SCAN puts the magnetic metals Cr, Fe and Co too low in energy beside many of their compounds, so one that has been made can seem unstable, most of all where that element is among its competing phases.", "r²SCAN can give a metal moments that are too large, or that the real one lacks, and can choose the wrong order."], "structure": {"cell": {"a": 3, "c": 14.861}, "sites": [["V", "2g", 0, 0, 0.1945], ["V", "2g", 0, 0, 0.399], ["Fe", "1a", 0, 0, 0], ["Ru", "1d", 0.5, 0.5, 0.5], ["Ru", "2h", 0.5, 0.5, 0.1022], ["Ru", "2h", 0.5, 0.5, 0.3004]], "relaxed_in": "r²SCAN", "starting_structure": "a calculated one from the Alexandria database"}, "values": {"anisotropy_constant_MJ_per_m3": -0.81, "anisotropy_energy_meV_per_magnetic_atom": -0.13, "easy_plane_at_right_angles_to": "c", "direction_is_clear_of_the_k_point_error": true, "spin_magnetisation_T": 0.19, "orbital_moments_μB": {"spins along c": {"V1": -0.007, "V2": -0.005, "Fe": 0.067, "Ru1": 0.012, "Ru2": 0.024, "Ru3": 0.013}, "spins along a": {"V1": -0.013, "V2": -0.003, "Fe": 0.068, "Ru1": 0.011, "Ru2": 0.026, "Ru3": 0.011}}}, "ground_state": {"method": "r²SCAN", "program": "dft", "energy_above_hull_meV_per_atom": 8, "magnetic_order": "ferrimagnetic"}, "notes_on_the_results": {"notes": ["In the calculated order, spins are opposed in all of the Fe–V1 pairs at 2.89 Å and in none of the Fe–Fe pairs at 3.00 Å. An element's sites are numbered as they come in the structure. The real crystal's pattern can be another.", "Spin–orbit coupling is added to the collinear state by second variation. In r²SCAN the spin moments within atomic spheres are V1 −0.59, V2 −0.74, Fe 3.35, Ru1 0.16, Ru2 0.68, Ru3 0.15 μB. The magnetic atoms are taken to be those of V1, V2 and Fe.", "The spins lie in the plane at right angles to c. Along c they cost 0.135 meV per magnetic atom more, so K = −0.81 MJ/m³, to within about 0.02 from the k-points and how they are summed.", "In meV per magnetic atom, the energy along a less that along c is made of −0.086 from spin–orbit coupling in second variation with smearing, −0.007 from removing the smearing and −0.041 from the dipolar fields between the atoms (without a sample's shape). Half the change in each element's spin–orbit energy is V −0.015, Fe −0.003, Ru −0.067. That splits what two elements cause together equally between them, and would add up to the first part if second order were exact.", "Orbital moments are means over a site's atoms, projected on orthogonalised (Löwdin) atomic orbitals, in second variation, and positive where parallel to the atom's spin.", "The anisotropy field 2|K|/M would be 10.8 T, but no field, magnetic hardness or energy product is given as a value where μ₀M is under 0.2 T.", "The dipolar part is summed over the spin density of the run without spin–orbit coupling. It leaves out each atom's field on itself, taking an atom to be all the points that lie nearest to it.", "In its projected form, r²SCAN sees the spin density only along the direction that is being tested, so a tilt of the spins away from that direction has no exchange field.", "The finest k-mesh has 4,056 points. The directions' energies are summed on it by tetrahedra, which have no smearing but converge more slowly with the k-mesh. The density, the spin and orbital moments and the elements' shares have a Gaussian smearing of 0.1 eV. The PAW data and the cutoff, of 561 eV, are the defaults of the DFT code."]}, "run_times": {"this_property": ["r²SCAN single point (10 atoms, 507 k-points, spin-polarised): 38 s on 4 vCPUs (Intel Xeon).", "NumPy and SciPy, dipolar sum over the spin density: 7 s on 4 vCPUs (Intel Xeon).", "r²SCAN single point with force-theorem magnetic anisotropy, continued from the converged state (10 atoms, 507 k-points, 4,056-point k-mesh for the non-self-consistent bands, spin-polarised): 8.2 min on 4 vCPUs (Intel Xeon).", "Together these used 36 vCPU-minutes."]}}